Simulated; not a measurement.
{"formula": "C6H10N8S2", "space_group": "C2/c", "property": "spin–orbit splittings at the band edges", "method": {"name": "r²SCAN with spin–orbit coupling", "program": "dft", "known_error": "In our tests on 11 semiconductors with no atom heavier than tellurium, r²SCAN's split-off energies were typically 5% under the measured ones (in Carrier and Wei, arXiv:cond-mat/0403409), while its gaps are usually too narrow, and its spin splittings have had only one test against measurement (Sakano et al., arXiv:1205.3005)."}, "notes": ["The bands, and so the gap, were made self-consistent with spin–orbit coupling, with no atom moved.", "The crystal has an inversion, which with time reversal keeps every level twofold, so no band's spins are split.", "Coordinates of k are in the reciprocal axes of the conventional cell.", "The remaining notes are on the crystal's structure and ground state.", "In a crystal of molecules, the gap in r²SCAN+rVV10 was typically 35 to 45% narrower than by G₀W₀ in our tests."], "structure": {"cell": {"a": 8.391, "b": 13.646, "c": 9.202, "beta": 91.56}, "sites": [["C", "8f", 0.0112, 0.1392, 0.0168], ["C", "8f", 0.0685, 0.4616, 0.1977], ["C", "8f", 0.2047, 0.1563, 0.6788], ["H", "8f", 0.061, 0.0906, 0.4176], ["H", "8f", 0.0665, 0.4725, 0.6308], ["H", "8f", 0.0686, 0.3969, 0.1284], ["H", "8f", 0.0713, 0.1929, 0.0864], ["H", "8f", 0.0984, 0.0968, 0.9576], ["N", "8f", 0.0921, 0.2899, 0.5961], ["N", "8f", 0.0927, 0.1914, 0.5848], ["N", "8f", 0.1996, 0.3122, 0.6933], ["N", "8f", 0.2276, 0.2686, 0.2521], ["S", "8f", 0.2409, 0.0323, 0.7023]], "relaxed_in": "r²SCAN+rVV10", "starting_structure": "a measured one from the Crystallography Open Database"}, "values": {"r²SCAN_gap_without_the_coupling_eV": 4.05, "r²SCAN_gap_with_the_coupling_eV": 4.05, "valence_top_at": "near k = (0.5, 0.08, −0.42)", "conduction_bottom_at": "Γ", "valence_spin_splitting_meV": 0, "valence_spin_splitting_coefficient_α_eV_Å": 0, "conduction_spin_splitting_meV": 0, "conduction_spin_splitting_coefficient_α_eV_Å": 0}, "ground_state": {"method": "r²SCAN+rVV10", "program": "dft", "energy_above_hull_meV_per_atom": 294, "magnetic_order": "none"}, "notes_on_the_results": {"notes": ["Without the coupling, neither edge is a threefold level that lies clear of the other bands, so no split-off energy is given.", "The remaining notes are on the crystal's structure and ground state.", "Its volume ends 7% smaller than in the measured structure from which it began. The calculation leaves out thermal and zero-point expansion.", "The crystal's relaxation began in space group P-1 with 52 atoms in the primitive cell, and ended within 0.03 Å of the higher symmetry of space group C2/c."]}, "run_times": {"this_property": ["r²SCAN single point, 2 runs (52 atoms): 11 s (3×3×3 k-mesh) and 21 s (80 k-points) on 16 vCPUs (Intel Xeon).", "r²SCAN single point with band energies, 3 runs (52 atoms, 3×3×3 k-mesh): from 10 s (bands at 15 k-points) to 30 s (bands at 107 k-points) on 16 vCPUs (Intel Xeon), summing to 66 s.", "r²SCAN+SOC single point with band energies (52 atoms, 3×3×3 k-mesh, with a search for the band edges over many further k-points): 28 s on 16 vCPUs (Intel Xeon).", "Together these used 34 vCPU-minutes."]}}